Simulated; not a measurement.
{"series": "Pb on Ga in GaN", "what_changes": "the dopant's concentration, and with it the shape of its ordered array", "about": "These values are gathered from the members' own records, and the series may have further members that aren't given here. A pair of members is compared in the methods that have both. The methods disagree on it if two put it in opposite orders, each by more than any stated margin, and it's otherwise too close to tell if one is within that margin. Signs are counted likewise. A percentage is null where the mean size is within the margin. Agreement between methods doesn't show that they're right.", "quantities": [{"quantity": "free electrons for each dopant, with holes negative", "methods_and_checks": ["Plane-wave PAW calculations in VASP 6.6.1 (our patched build) of ordered supercells with the undoped lattice, on r²SCAN's structures (with rVV10 in a layered host), with no spin–orbit coupling. Our own script unfolds their bands onto the host's."], "members": [{"member": "1.39% of the Ga sites (6.1×10²⁰ cm⁻³)", "note": "In r²SCAN, TASK and LAK it has a moment. In r²SCAN its carriers are neither clearly free nor clearly bound. In r²SCAN, TASK and LAK a band edge isn't well defined.", "TASK": 0.0, "LAK": 0.0}, {"member": "2.78% of the Ga sites (1.2×10²¹ cm⁻³)", "note": "In HSE06, r²SCAN, TASK and LAK it has a moment. In r²SCAN its carriers are neither clearly free nor clearly bound. In HSE06, r²SCAN, TASK and LAK a band edge isn't well defined.", "HSE06": 0.0, "TASK": 0.0, "LAK": 0.0}, {"member": "6.25% of the Ga sites (2.7×10²¹ cm⁻³)", "note": "In HSE06, r²SCAN, TASK and LAK it has a moment. In HSE06, r²SCAN, TASK and LAK its carriers are neither clearly free nor clearly bound. In HSE06, r²SCAN, TASK and LAK a band edge isn't well defined."}], "agreement": {"margin": 0.15, "all methods": {"on_each_member's_sign": {"agree": 0, "disagree": 0, "too_close_to_tell": 2}, "on_each_pair's_order": {"agree": 0, "disagree": 0, "too_close_to_tell": 1}}, "LAK against TASK": {"on_each_member's_sign": {"agree": 0, "disagree": 0, "too_close_to_tell": 2}, "on_each_pair's_order": {"agree": 0, "disagree": 0, "too_close_to_tell": 1}, "mean_difference": 0.0, "mean_absolute_difference_as_percent_of_the_mean_size": null, "mean_absolute_difference_in_changes_between_members_as_percent_of_their_mean_size": null}}}, {"quantity": "the gap between the cell's own filled and empty bands, at the undoped lattice, in eV", "methods_and_checks": ["Plane-wave PAW calculations in VASP 6.6.1 (our patched build) of ordered supercells with the undoped lattice, on r²SCAN's structures (with rVV10 in a layered host), with no spin–orbit coupling. Our own script unfolds their bands onto the host's. It's over the k-points that were run, and counts the dopant's own bands. It's negative where they overlap, and isn't given where the carriers are clearly free or a band is partly filled. "], "members": [{"member": "1.39% of the Ga sites (6.1×10²⁰ cm⁻³)", "note": "In r²SCAN, TASK and LAK it has a moment. In r²SCAN its carriers are neither clearly free nor clearly bound. In r²SCAN, TASK and LAK a band edge isn't well defined.", "r²SCAN": 0.122, "TASK": 0.453, "LAK": 0.439}, {"member": "2.78% of the Ga sites (1.2×10²¹ cm⁻³)", "note": "In HSE06, r²SCAN, TASK and LAK it has a moment. In r²SCAN its carriers are neither clearly free nor clearly bound. In HSE06, r²SCAN, TASK and LAK a band edge isn't well defined.", "HSE06": 0.523, "r²SCAN": -0.101, "TASK": 0.225, "LAK": 0.23}, {"member": "6.25% of the Ga sites (2.7×10²¹ cm⁻³)", "note": "In HSE06, r²SCAN, TASK and LAK it has a moment. In HSE06, r²SCAN, TASK and LAK its carriers are neither clearly free nor clearly bound. In HSE06, r²SCAN, TASK and LAK a band edge isn't well defined.", "LAK": -0.521}], "agreement": {"margin": 0.01, "all methods": {"on_each_member's_sign": {"agree": 1, "disagree": 1}, "on_each_pair's_order": {"agree": 1, "disagree": 0}}, "r²SCAN against LAK": {"on_each_member's_sign": {"agree": 1, "disagree": 1}, "on_each_pair's_order": {"agree": 1, "disagree": 0}, "mean_difference": -0.324, "mean_absolute_difference_as_percent_of_the_mean_size": 96.9, "mean_absolute_difference_in_changes_between_members_as_percent_of_their_mean_size": 6.7}, "TASK against LAK": {"on_each_member's_sign": {"agree": 2, "disagree": 0}, "on_each_pair's_order": {"agree": 1, "disagree": 0}, "mean_difference": 0.0045, "mean_absolute_difference_as_percent_of_the_mean_size": 2.8, "mean_absolute_difference_in_changes_between_members_as_percent_of_their_mean_size": 9.1}}}, {"quantity": "the lattice's mean linear strain over the dopants' density, in Å³", "methods_and_checks": ["r²SCAN in VASP 6.6.1 (our patched build): the stress of an ordered supercell, relaxed at the undoped lattice, over the host's stiffness. Against measured lattices, for 17 dopants in Si, Ge, diamond, GaAs, GaSb and two oxides, the median error in the strain over the dopants' density was 0.25 Å³, or 9%, with every sign right, which passed our check. In those oxides, Nb's in SrTiO₃ was 1% too large, and Sn's in In₂O₃ 37% too small. It has no layered host."], "members": [{"member": "1.39% of the Ga sites (6.1×10²⁰ cm⁻³)", "note": "In r²SCAN, TASK and LAK it has a moment. In r²SCAN its carriers are neither clearly free nor clearly bound. In r²SCAN, TASK and LAK a band edge isn't well defined.", "r²SCAN": 4.39}, {"member": "2.78% of the Ga sites (1.2×10²¹ cm⁻³)", "note": "In HSE06, r²SCAN, TASK and LAK it has a moment. In r²SCAN its carriers are neither clearly free nor clearly bound. In HSE06, r²SCAN, TASK and LAK a band edge isn't well defined.", "r²SCAN": 4.4}, {"member": "6.25% of the Ga sites (2.7×10²¹ cm⁻³)", "note": "In HSE06, r²SCAN, TASK and LAK it has a moment. In HSE06, r²SCAN, TASK and LAK its carriers are neither clearly free nor clearly bound. In HSE06, r²SCAN, TASK and LAK a band edge isn't well defined.", "r²SCAN": 4.46}]}]}